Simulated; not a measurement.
{"material": "Pnma Co₂Si(001) on P6₃/mmc MnSb(10-10)", "family": "joints between two conductors", "design": {"substrate": "MnSb", "film": "Co2Si", "fit": 1}, "method": "Our DFT code. r²SCAN+rVV10 with PAW at 480 eV and a dipole correction, on two stoichiometric slabs that meet at one interface, in vacuum. Each slab is about 12 Å thick. The learned potential PET-MAD, with D3, thins the strained film, relaxes each slab's far face, and searches the placings of a few stored endings. It moves a magnetic metal, and some other magnets, only as a whole, and those thin as a usual metal does. For up to three pairs of endings, DFT then relaxes up to 6 Å on each side of the interface, with the rest of the film rigid, and the same atoms of each slab alone. The values are those of the pair with the highest work of separation less the cost of its two cuts, which is the potential's less what the bare slabs gain in DFT. The crystals were relaxed once beforehand in VASP's r²SCAN+rVV10, and PET-MAD ranked their faces.", "check_against_measurements": {"summary": "The works were compared with published values for 30 pairs. The 6 pairs of solid elements, whose values rest on estimated surface energies, were 0.27 J/m² off (root mean square), but the 24 of a metal on a carbide, nitride or boride, mostly measured as liquid drops and then raised by 28% (the median by which the solid metals' calculated surface energies exceed their liquids' measured surface tensions), were 1.3 J/m² too high on average, and their differences hardly beat predicting none (1.15 against 1.26 J/m²). The work functions of 41 faces, nearly all of elements, were 0.31 eV off, and 0.11 eV too low on average. Works between other compounds, and the distance, are unchecked. About a fifth of the library was added after this comparison: most of its magnets, ordered alloys and semimetals, every crystal of over 24 atoms, and those with Pr, Nd or a noble gas.", "properties": {"work of separation": {"bar": "missed, with an error in a change of 1.18 J/m², against a bar of 0.45 and 1.44 for predicting no change", "least_change_taken_as_resolved": "1.45 J/m²"}, "contact potential": {"bar": "missed, with an error in a change of 0.41 eV, against a bar of 0.30 and 0.82 for predicting no change", "least_change_taken_as_resolved": "0.45 eV"}}}, "no_result": "The electrons did not reach self-consistency.", "run_times": ["structure search with the learned potential PET-MAD and D3 (144 atoms): 228 s on 16 vCPUs (AMD EPYC).", "r²SCAN+rVV10 relaxation of a slab in our DFT code (144 atoms): 4,221 s on 16 vCPUs (AMD EPYC).", "a step, with no result: 17,588 s on 16 vCPUs (AMD EPYC).", "r²SCAN+rVV10 relaxation of a slab in our DFT code, 2 runs (48 to 96 atoms): 90 to 113 s each on 16 vCPUs (AMD EPYC, Intel Xeon).", "r²SCAN+rVV10 single point of a slab in our DFT code, 2 runs (48 to 96 atoms): 128 to 156 s each on 16 vCPUs (AMD EPYC)."]}